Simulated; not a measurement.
{"formula": "KLiBiCl5", "space_group": "C2/c", "property": "relaxed structure and formation energy", "method": {"name": "r²SCAN+rVV10", "program": "dft"}, "notes": ["A learned potential took the relaxation's first steps, and DFT finished it. No distortion of lower symmetry was looked for, except any that an order of spins or orbitals brings, so the crystal may be unstable against one.", "The values with spin–orbit coupling rest on a further run, with no atom moved. All the others leave it out. In our tests on four compounds of Pb, formation energies lay 0.12 eV per atom below measured enthalpies on average without the coupling, and 0.03 below with it.", "The hull is built from a list of measured and predicted phases of these elements, in the same method. Most of those were relaxed by a learned potential and then loosely by DFT, which in a few left the potential's cell as it was.", "Without spin–orbit coupling, which lowers free atoms of Tl, Pb, Bi and Po, the cohesive energy is too high.", "A label such as Cl1 counts that element's sites, in the structure's order.", "The formation energy is relative to bcc K, bcc Li, rhombohedral Bi and Cl₂ molecules.", "Our list of phases has no other structure of this formula, so none was compared.", "Without spin–orbit coupling, the gap in r²SCAN+rVV10 of a compound of Pb, Bi or Po can be far wider than the real one, as it is in PbTe and Bi₂Te₃.", "With spin–orbit coupling a gap in r²SCAN+rVV10 is usually too narrow, so it needn't be nearer the real one than the gap without."], "values": {"formation_energy_eV_per_atom": -1.715, "energy_above_hull_meV_per_atom": 42, "cohesive_energy_eV_per_atom": 3.17, "band_gap_eV": 3.71, "gap_is_direct": false, "least_direct_gap_eV": 3.73, "density_g_per_cm3": 3.13, "volume_Å3_per_atom": 28.7, "magnetic_order": "none", "formation_energy_with_spin_orbit_eV_per_atom": -1.658, "band_gap_with_spin_orbit_eV": 2.78, "least_direct_gap_with_spin_orbit_eV": 2.84, "dimensions_of_bonding": 3, "is_polar": false, "nearest_neighbours_Å": {"Li–Cl": 2.33, "Bi–Cl": 2.71, "K–Cl": 3.06}, "neighbours": {"K": "9 Cl (5 at 3.06 to 3.14 and 4 at 3.88 to 3.90 Å) and 1 Li at 3.87 Å", "Li": "4 Cl (2 at 2.33 and 2 at 2.41 Å) [LiCl₄ tetrahedron, angles 102 to 117°]", "Bi": "6 Cl (4 at 2.71 and 2 at 2.72 Å) [BiCl₆ octahedron, angles 83 to 97°]", "Cl1": "2 Bi at 2.71 Å (127° apart) and 1 K at 3.12 Å", "Cl2": "1 Li at 2.33 Å, 1 Bi at 2.71 Å and 2 K at 3.06 and 3.90 Å", "Cl3": "1 Li at 2.41 Å, 1 Bi at 2.72 Å and 2 K at 3.14 and 3.88 Å"}, "lowest_mixture_of_other_formulas": [{"formula": "K2BiCl5", "space_group": "Pnma", "share_of_atoms": 0.5, "formation_energy_eV_per_atom": -1.835, "structure_is_from": "Alexandria"}, {"formula": "BiCl3", "space_group": "Cmc2_1", "share_of_atoms": 0.25, "formation_energy_eV_per_atom": -1.23, "structure_is_from": "our own calculations"}, {"formula": "LiCl", "space_group": "Fm-3m", "share_of_atoms": 0.25, "formation_energy_eV_per_atom": -2.126, "structure_is_from": "the Materials Project"}], "energy_above_that_mixture_meV_per_atom": 42}, "structure": {"cell": {"a": 8.552, "b": 11.908, "c": 9.695, "beta": 111.55}, "sites": [["K", "4e", 0, 0.3636, 0.25], ["Li", "4e", 0, 0.6884, 0.25], ["Bi", "4a", 0, 0, 0], ["Cl", "4e", 0, 0.1016, 0.25], ["Cl", "8f", 0.1268, 0.1999, 0.6234], ["Cl", "8f", 0.1801, 0.4297, 0.9453]], "relaxed_in": "r²SCAN+rVV10", "before_relaxation": {"source": "a calculated one from the Alexandria database", "space_group": "C2/c", "cell": {"a": 8.92, "b": 12.186, "c": 10.092, "beta": 113.86}, "sites": [["K", "4e", 0, 0.3542, 0.25], ["Li", "4e", 0, 0.6922, 0.25], ["Bi", "4a", 0, 0, 0], ["Cl", "4e", 0, 0.0904, 0.25], ["Cl", "8f", 0.1184, 0.1996, 0.6195], ["Cl", "8f", 0.1845, 0.434, 0.9289]]}}, "notes_on_the_results": {"notes": ["Through its 4 Cl, Li shares corners with 4 Bi. Through its 6 Cl, Bi shares corners with 4 Li and 2 Bi (Bi–Cl–Bi 127°). That count leaves out K.", "No moments survive from a start with parallel spins.", "The band gap is indirect, from the zone-boundary point k = (0, 1, 0) to a point near k = (0.59, 0.06, −0.01). The least direct gap lies at the zone-boundary point k = (0, 1, 0). Here k is in the reciprocal axes of the conventional cell."], "on_the_method": {"known_error": "On compounds with a large volume per atom in our tests, it missed measured formation enthalpies by 0.06 eV per atom and volumes by 1.7% on average. Its competing phases and elements may have used any of our builds. Put on one zero, their energies agreed within 0.13 meV per atom in nine of ten, but about one magnetic run in fifty ended in another state."}}, "run_times": {"relaxation_and_ground_state": ["The learned potential PET-MAD, first guess at the structure, which DFT may not use (16 atoms): 12 s on 4 vCPUs (AMD EPYC).", "r²SCAN+rVV10 single point, 2 runs (16 atoms): 6 s (100 k-points) and 12 s (3×3×3 k-mesh, spin-polarised) on 16 vCPUs.", "r²SCAN+rVV10 single point (16 atoms, 16 k-points): 7 s on 4 vCPUs (Intel Xeon).", "r²SCAN+rVV10 relaxation (16 atoms, 3×3×3 k-mesh, 6 steps): 12 s on 16 vCPUs (Intel Xeon).", "r²SCAN+rVV10 single point with band energies, 2 runs (16 atoms, 24 k-points): 7 s (bands at 16 k-points) and 10 s (bands at 57 k-points) on 16 vCPUs (Intel Xeon).", "r²SCAN+rVV10+SOC single point with band energies, 2 runs (16 atoms, 16 k-points): 11 s (bands at 11 k-points) and 23 s (with a search for the band edges over many further k-points) on 16 vCPUs (Intel Xeon).", "Together these used 23 vCPU-minutes."]}}